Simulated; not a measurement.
{"formula": "Pb6MoO6(BO3)2", "space_group": "Cmcm", "property": "band gap under pressure", "method": {"name": "r²SCAN+rVV10, from cells of slightly less and more volume with the shape and atoms relaxed, at 0 K", "program": "dft", "known_error": "In our tests of r²SCAN on nine mostly stiff crystals without moments, the gap's dE/d ln V was on average 1.0 eV from the measured one and its dE/dP 7 meV per GPa, though a soft crystal's error per GPa can be many times that."}, "notes": ["The slopes leave out spin–orbit coupling, which can change them.", "The remaining notes are on the crystal's structure and ground state.", "The gap in r²SCAN+rVV10 is typically 20 to 30% too narrow, by our tests."], "values": {"gap_slope_with_pressure_meV_per_GPa": -109, "gap_slope_with_log_volume_eV": 4.87, "least_direct_gap_slope_with_log_volume_eV": 4.87, "hydrostatic_bulk_modulus_GPa": 44.6}, "structure": {"cell": {"a": 18.364, "b": 6.279, "c": 11.717}, "sites": [["Pb", "8g", 0.2074, 0.2017, 0.25], ["Pb", "16h", 0.1042, 0.2621, 0.5918], ["Mo", "4c", 0, 0.2295, 0.25], ["B", "8e", 0.2466, 0, 0], ["O", "8e", 0.1709, 0, 0], ["O", "8f", 0, 0.0684, 0.1264], ["O", "8g", 0.0774, 0.4008, 0.25], ["O", "8g", 0.1465, 0.8728, 0.25], ["O", "16h", 0.2164, 0.4428, 0.5971]], "relaxed_in": "r²SCAN+rVV10", "starting_structure": "a calculated one from the Materials Project"}, "ground_state": {"method": "r²SCAN+rVV10", "program": "dft", "energy_above_hull_meV_per_atom": 0, "band_gap_eV": 2.39, "band_gap_with_spin_orbit_eV": 2.31, "magnetic_order": "none"}, "notes_on_the_results": {"notes": ["With 2% less and more volume (steps of 0.02 in ln V), and the shape and atoms relaxed, the pressure changes by +0.94 and −0.84 GPa, which is a bulk modulus of 44.6 GPa. Each 1% of volume changes a by 0.30%, b by 0.37% and c by 0.33%.", "The r²SCAN+rVV10 gap changes by −99 meV when squeezed and by +96 meV when stretched, so dE/d ln V is 4.87 eV and dE/dP is −109.3 meV per GPa.", "The gap stays direct, so the least direct gap has nearly the same slope."]}, "run_times": {"this_property": ["r²SCAN+rVV10 relaxation in a fixed cell, 8 runs (42 atoms, 72 k-points): from 19 s (2 steps) to 2.1 min (7 steps) on 16 vCPUs, summing to 8.3 min.", "r²SCAN+rVV10 single point with band energies, 3 runs (42 atoms, 16 k-points, bands at 46 k-points): 23 to 56 s each on 16 vCPUs, summing to 1.8 min.", "Together these used 2.7 vCPU-hours."]}}